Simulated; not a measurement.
{"formula": "CoAl4", "space_group": "Cmmm", "property": "plasma frequency and Fermi velocity", "method": {"name": "r²SCAN", "program": "The DFT code and BoltzTraP2 26.3.1", "known_error": "In our tests on 28 metals, its plasma frequencies missed the measured ones by 13% in the median and were mostly too high, most of all in the magnets Fe and FeSn, at 1.7 and 2.6 times the measured."}, "notes": ["BoltzTraP2 interpolated the bands from 434 irreducible k-points. The sums over the Fermi surface are at 300 K, without spin–orbit coupling. The plasma frequency is Drude's, unscreened. All electrons are taken to have one mean free path λ, which isn't calculated. Correlations that make electrons heavier are left out.", "The remaining notes are on the crystal's structure and ground state.", "r²SCAN puts the magnetic metals Cr, Fe and Co too low in energy beside many of their compounds, so one that has been made can seem unstable, most of all where that element is among its competing phases."], "structure": {"cell": {"a": 4.012, "b": 8.909, "c": 4.178}, "sites": [["Co", "2a", 0, 0, 0], ["Al", "4i", 0, 0.3522, 0], ["Al", "4j", 0, 0.1422, 0.5]], "relaxed_in": "r²SCAN", "starting_structure": "a calculated one from the Alexandria database"}, "values": {"plasma_frequency_eV": 4.68, "rms_fermi_velocity_1e5_m_per_s": 7.83, "resistivity_times_mean_free_path_1e-16_ohm_m2": 18.5, "lowest_plasma_frequency_eV": 3.62, "highest_plasma_frequency_eV": 5.84, "resistivity_times_mean_free_path_along_best_axis_1e-16_ohm_m2": 13.2, "resistivity_times_mean_free_path_along_worst_axis_1e-16_ohm_m2": 26.3}, "ground_state": {"method": "r²SCAN", "program": "dft", "energy_above_hull_meV_per_atom": 72, "magnetic_order": "none"}, "notes_on_the_results": {"notes": ["The plasma frequency is 5.84 eV along a, 4.31 along c and 3.62 along b, with a root mean square of 4.68. On their own k-mesh, these sums have 0.20 states per eV and atom at the Fermi level.", "The resistivity times λ is 13.2 × 10⁻¹⁶ Ω m² along a, 20.8 along c and 26.3 along b, with a harmonic mean of 18.5."]}, "run_times": {"this_property": ["r²SCAN single point with band energies, 3 runs (5 atoms, 640 k-points): from 11 s (bands at 192 k-points) to 11 s (bands at 320 k-points) on 4 vCPUs (AMD EPYC), summing to 33 s.", "BoltzTraP2, band interpolation and Boltzmann transport, 2 runs (5 atoms, 4 bands): 12 s (434 irreducible k-points) and 13 s (192 irreducible k-points) on 4 vCPUs (AMD EPYC).", "Together these used 3.9 vCPU-minutes."]}}